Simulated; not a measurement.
{"formula": "C24H34N2O12", "space_group": "P-1", "property": "effective masses", "method": {"name": "r²SCAN+rVV10 without spin–orbit coupling or phonons, as the bare bands' conductivity masses, averaged over each edge's carriers at 300 K", "program": "The DFT code and BoltzTraP2 26.3.1"}, "notes": ["A carrier's mass is the harmonic mean over directions.", "The distance to the next band is the least at one k-point, among the states within 0.1 eV of the edge.", "A density-of-states mass gives the effective density of states at 300 K, and can lie under the conductivity mass where a band isn't parabolic.", "Values are capped at 50 mₑ. A heavier mass is only rough, and the interpolation's noise can make it far too light.", "Coordinates of k are in the reciprocal axes of the conventional cell.", "The remaining notes are on the crystal's structure and ground state.", "In a crystal of molecules, the gap in r²SCAN+rVV10 was typically 35 to 45% narrower than by G₀W₀ in our tests."], "structure": {"cell": {"a": 8.821, "b": 8.892, "c": 9.331, "alpha": 117.63, "beta": 98.14, "gamma": 91.53}, "sites": [["C", "2i", 0.0403, 0.0761, 0.0321], ["C", "2i", 0.0952, 0.1417, 0.9272], ["C", "2i", 0.1477, 0.7204, 0.3069], ["C", "2i", 0.2671, 0.1299, 0.4743], ["C", "2i", 0.2904, 0.2716, 0.4512], ["C", "2i", 0.3003, 0.8247, 0.406], ["C", "2i", 0.3162, 0.5201, 0.8731], ["C", "2i", 0.3251, 0.9768, 0.3788], ["C", "2i", 0.3732, 0.262, 0.3309], ["C", "2i", 0.405, 0.9688, 0.2573], ["C", "2i", 0.4297, 0.1094, 0.2325], ["C", "2i", 0.4293, 0.4604, 0.9648], ["H", "2i", 0.0152, 0.5058, 0.2708], ["H", "2i", 0.0636, 0.1599, 0.1634], ["H", "2i", 0.0522, 0.798, 0.3403], ["H", "2i", 0.1195, 0.6159, 0.4629], ["H", "2i", 0.1249, 0.8252, 0.7118], ["H", "2i", 0.1415, 0.3595, 0.9258], ["H", "2i", 0.1454, 0.6705, 0.1753], ["H", "2i", 0.206, 0.4944, 0.3037], ["H", "2i", 0.2116, 0.681, 0.7295], ["H", "2i", 0.2058, 0.1392, 0.5708], ["H", "2i", 0.2484, 0.3913, 0.5284], ["H", "2i", 0.3002, 0.8673, 0.5363], ["H", "2i", 0.3948, 0.7448, 0.3723], ["H", "2i", 0.3911, 0.3504, 0.9767], ["H", "2i", 0.4512, 0.8511, 0.1818], ["H", "2i", 0.4786, 0.3918, 0.2487], ["H", "2i", 0.4947, 0.1027, 0.1398], ["O", "2i", 0.1126, 0.3096, 1.0009], ["O", "2i", 0.12, 0.0516, 0.7877], ["O", "2i", 0.1231, 0.7011, 0.6654], ["O", "2i", 0.1766, 0.4612, 0.8447], ["O", "2i", 0.3623, 0.6257, 0.8301], ["O", "2i", 0.3942, 0.4037, 0.3122], ["N", "2i", 0.1196, 0.5727, 0.3373]], "relaxed_in": "r²SCAN+rVV10", "starting_structure": "a measured one from the Crystallography Open Database"}, "values": {"electron_mass_mₑ": 20, "electron_masses_by_direction_mₑ": {"at 8° from [110]": 8.7, "at 8° from [1−10]": 33, "at 2° from the normal to the ab plane": "over 50"}, "electron_density_of_states_mass_mₑ": 9.5, "effective_density_of_conduction_states_at_300_K_per_cm3": 7.3e+20, "conduction_bottom_at": "zone-boundary point k = (0, 0, 0.5)", "distance_to_the_next_conduction_band_eV": 0.04, "hole_mass_mₑ": 9.7, "hole_masses_by_direction_mₑ": {"along b": 3.3, "at 18° from the normal to the ab plane": "over 50", "at 8° from the normal to the bc plane": "over 50"}, "hole_density_of_states_mass_mₑ": 11, "effective_density_of_valence_states_at_300_K_per_cm3": 8.9e+20, "valence_top_at": "zone-boundary point k = (0, 0.5, −0.5)", "distance_to_the_next_valence_band_eV": 0.21}, "ground_state": {"method": "r²SCAN+rVV10", "program": "dft", "energy_above_hull_meV_per_atom": 143, "magnetic_order": "none"}, "notes_on_the_results": {"notes": ["Electrons, whose edge lies at the zone-boundary point k = (0, 0, 0.5): 8.71 mₑ at 8° from [110], 32.8 at 8° from [1−10] and 130 at 2° from the normal to the ab plane, with a harmonic mean of 19.6. Their density-of-states mass, with all bands and valleys, is 9.46 mₑ. At the edge's own wavevector, the next band lies 0.19 eV higher. Among the states within 0.1 eV of the edge, that vertical distance falls to about 0.04 eV.", "Holes, whose edge lies at the zone-boundary point k = (0, 0.5, −0.5): 3.26 mₑ along b, 760 at 18° from the normal to the ab plane and 1100 at 8° from the normal to the bc plane, with a harmonic mean of 9.72. Their density-of-states mass, with all bands and valleys, is 10.8 mₑ. At the edge's own wavevector, the next band lies 0.42 eV lower. Among the states within 0.1 eV of the edge, that vertical distance falls to about 0.21 eV."], "on_the_method": {"known_error": "We have no test on crystals of molecules or on bands as narrow as its electrons' and holes', whose masses depend strongly on the functional, and whose real carriers often hop as small polarons."}}, "run_times": {"this_property": ["r²SCAN+rVV10 single point with band energies, 4 runs (72 atoms, 18 k-points): from 32 s (bands at 51 k-points) to 2.1 min (bands at 320 k-points) on 16 vCPUs, summing to 4.6 min.", "BoltzTraP2, band interpolation and Boltzmann transport (72 atoms, 4 bands, 304 irreducible k-points): 2 s on 4 vCPUs (AMD EPYC).", "Together these used 73 vCPU-minutes."]}}